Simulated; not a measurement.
{"formula": "RbNa2BO3", "space_group": "Pmmn", "property": "point defect", "of": {"defect": "N on O's site", "site": ["O", "4f", 0.5398, 0.25, 0.655]}, "method": {"name": "r²SCAN supercell at one k-point, searched from several starting structures in PBEsol, relaxed in VASP, given its energies by single points in our DFT code, corrected for its size, and set against HSE06's band edges", "program": "VASP 6.6.1 for the supercells' structures, with our DFT code for their energies, our DFT code for the band edges and the permittivity, and pydefect 0.10.1 for the correction", "known_error": "Twenty-four acceptors' levels were 0.26 eV from measured ones on average, and mostly too deep; formation energies were 0.5 eV off for Schottky and Frenkel pairs, nearly all in halides, and a like calculation of neutral oxygen vacancies was 0.8 eV off. All those tests but the oxygen vacancies' had VASP's energies for the supercells, and not our DFT code's. The cells weren't relaxed again in our DFT code, which would usually change the energies only slightly. A capture's relaxation and emission peak are more sensitive to that."}, "notes": ["The remaining notes are on the crystal's structure and ground state.", "The gap in r²SCAN is typically 20 to 30% too narrow, by our tests."], "caution": "Some of these results are doubtful; see the notes after them.", "structure": {"origin_choice": 2, "cell": {"a": 5.668, "b": 6.084, "c": 5.526}, "sites": [["Rb", "2a", 0.25, 0.25, 0.1104], ["Na", "4e", 0.25, 0.5187, 0.6343], ["B", "2b", 0.25, 0.75, 0.2133], ["O", "2b", 0.25, 0.75, 0.9639], ["O", "4f", 0.5398, 0.25, 0.655]], "relaxed_in": "r²SCAN", "starting_structure": "a measured one from the Crystallography Open Database"}, "values": {"host_band_gap_eV": 4.85, "stable_charges": [0, -1], "further_charges_may_be_stable": true, "transition_levels": [{"charges": "0/-1", "above_valence_band_eV": 3.15, "below_conduction_band_eV": 1.71}], "formation_energy_with_fermi_level_at_valence_band_top_eV": {"0": 1.53, "-1": 4.68}, "formation_energy_with_fermi_level_in_mid_gap_eV": 1.53, "growth_for_these_energies": {"favours_the_defect": "most", "chemical_potentials_from_elements_at_0_K_eV": {"N": -1.03, "O": -4.39}, "in_equilibrium_with": ["N₂ gas at 1000 K and 1 bar", "solid RbNa₂BN₂ from Alexandria"]}, "unpaired_electrons": {"0": 1, "-1": 0}, "capture_of_a_carrier": {"charge_before": -1, "captures": "hole", "zero_phonon_line_eV": 3.15, "relaxation_energy_eV": null, "mean_phonon_energy_meV": null, "huang_rhys_factor": null, "classical_barrier_to_nonradiative_capture_eV": null, "emission_peak_if_radiative_eV": null, "emission_width_at_300_K_eV": null}}, "ground_state": {"method": "r²SCAN", "program": "our DFT code", "energy_above_hull_meV_per_atom": 0, "magnetic_order": "none"}, "notes_on_the_results": {"notes": ["Charges from +1 to −1 were calculated, in a supercell of 56 atoms whose images lie 10.0 Å apart. There, at one mean-value k-point, away from Γ, VASP relaxed ten defect structures with PBEsol, and then, with r²SCAN, the best at each charge that the defect held. A relaxation stops, often at its first step in the second functional, once it is predicted to gain under 4 meV more in the first or 8 meV in the second, and that gain is counted. One that runs out of steps may have up to 50 meV left. The size correction (after Kumagai and Oba) uses a static permittivity of 6.0 to 7.1 by axis. Of two sites it is on the one that is lowest at a charge of −1, by 0.18 eV in PBEsol. Its other charges were started only there, and on another site its levels may differ.", "Aligned by the mean electrostatic potential, HSE06's valence-band top lies 0.83 eV below r²SCAN's, and its conduction-band bottom 0.16 eV above r²SCAN's, whose gap is 3.86 eV with the supercell's settings. Unless it is said below, a deep level stays put while those edges move, so its depth changes by that edge's shift.", "The formation energies and levels are from single points in our DFT code with r²SCAN, at the same k-point, on the structures that VASP relaxed: the perfect cell's and the defect's at charges of +1, 0 and −1. The elements' energies are our DFT code's too, as the chemical potentials are. The structures, the spins, the orbitals that decide which states count and the relaxation that follows a capture are VASP's. So are r²SCAN's own gap and band edges above, and the energy by which the perfect crystal traps a carrier, which therefore compares only roughly with the energies here.", "At a charge of −1, it has 1 B at 1.41 Å, where O had 1 B at 1.40 Å. At a charge of 0, with one unpaired electron and 74% of the atoms' spin on one N, it has 1 B at 1.43 Å, where O had 1 B at 1.40 Å. At a charge of +1, it has 1 B at 1.42 Å, where O had 1 B at 1.40 Å.", "At a charge of −1 the defect can capture a hole from the valence-band top, which frees 3.15 eV. The energy that the atoms then give to phonons is too sensitive to the small forces that were left on the initial structure, so it isn't given, and nor is what follows from it. Any error in HSE06's gap passes into these energies. The hole is taken from its band's edge, though by this method it first traps itself in this crystal, by 0.66 eV, which would lower the zero-phonon line by as much.", "At a charge of +1, but for the move of the valence-band top to HSE06's, holes are bound hardly more deeply than in the perfect crystal, if at all, and may lie on the host. So that charge isn't counted. Whether a charge more positive than 0 is stable isn't known, since that turns on an energy that this method can't give.", "These numbers aren't settled, and are only for information. With the Fermi level at the valence-band top, the formation energy came out at 1.51 eV at a charge of +1. Counted from the valence-band top, the runs put the level (+1/0) at 0.03 eV.", "N₂ and O₂ are taken as no richer than at 1000 K and 1 bar, and all else is at 0 K. With the Fermi level less than 0.17 eV below the conduction-band bottom its energy is below zero, so it would form until it had pushed the Fermi level back.", "Only the nearest neighbours are listed, so longer bonds may be left out. HSE06 often makes so wide a gap too narrow, by a few tenths of an eV or, in the widest, by over 2 eV, so levels may lie further from one edge or both than is given, and one just inside the true gap may be missed. The edges' error also passes into the formation energies of charged states, and of those with a shallow or localised carrier."]}, "run_times": {"this_property": ["Our DFT code, r²SCAN single point (14 atoms, 54 k-points): 8 s on 4 vCPUs (AMD EPYC).", "Our DFT code, HSE06 single point (14 atoms, 36 k-points): 22 s on 16 vCPUs (AMD EPYC).", "Our DFT code, r²SCAN single point with band energies (14 atoms, 108 k-points, bands at 4 k-points): 9 s on 4 vCPUs (AMD EPYC).", "Our DFT code, r²SCAN DFPT Γ-point phonons, permittivity and Born charges with their ground state (14 atoms, 54 k-points, further k-points of its own for the field's response): 25 s on 16 vCPUs (AMD EPYC).", "pydefect, finite-size charge corrections, 10 runs: 2 to 3 s each on 4 vCPUs (AMD EPYC), summing to 24 s.", "Our DFT code, r²SCAN single point, 4 runs (56 atoms, 1 k-point): from 22 s to 42 s (spin-polarised) on 4 vCPUs (Intel Xeon), summing to 1.9 min.", "Its runs, timed or not, include those on the perfect crystal, and any on an element, but not those behind its hull of competing phases."]}}